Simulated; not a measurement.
{"formula": "TmFe2Si2", "space_group": "I4/mmm", "property": "magnetic ground state among collinear orders", "method": {"name": "r²SCAN", "program": "our DFT code", "known_error": "On metals of V to Ni other than oxides and halides in our tests, it told rightly whether a magnet has a net moment or is an antiferromagnet in 82 of 96, made strong magnets' net moments 14% too large on average, and gave moments to 13 of 22 that have no magnetic order. Its competing phases and elements may have used one too. Put on one zero, their energies agreed within 0.13 meV per atom in nine of ten, but about one magnetic run in fifty ended in another state."}, "notes": ["The moments are spins alone, and a site's is that within a sphere whose radius is about 0.4 of its atom's shortest bond.", "The polarisation is averaged over about 0.1 eV.", "Moments that are too large can reverse the polarisation's sign, as they do in iron.", "Tm is calculated as trivalent, with its 4f electrons held in the core, so their moment and levels are left out. Its PAW file is pslibrary's, regenerated with an added f projector that was set by agreement with VASP.", "In our tests r²SCAN made most magnetic metals' net moments too large, a few by over half. A weak moment can be several times too large, and even a large one may not be real."], "caution": "Some of these results are doubtful; see the notes after them.", "values": {"magnetic_order_without_4f_moments": "ferromagnetic", "kind_of_order_is_decided_in_this_method": true, "net_moment_without_4f_moments_μB_per_formula_unit": 4.97, "magnetisation_without_4f_moments_T": 0.76, "site_moments_without_4f_moments_μB": {"Fe": 2.56, "Si": -0.06}, "spin_polarisation_at_fermi_level_percent_without_4f_moments": 7, "list_of_orders": [{"order": "parallel spins", "energy_meV_per_magnetic_atom": 0}, {"order": "spins opposed in none of the Fe–Fe pairs at 2.70 Å and all at 5.21 Å", "energy_meV_per_magnetic_atom": 44}, {"order": "spins opposed in half of the Fe–Fe pairs at 2.70 Å and all at 5.21 Å", "energy_meV_per_magnetic_atom": 155}, {"order": "spins opposed in half of the Fe–Fe pairs at 2.70 Å and none at 5.21 Å", "energy_meV_per_magnetic_atom": 174}, {"order": "spins opposed in all of the Fe–Fe pairs at 2.70 Å and none at 5.21 Å", "energy_meV_per_magnetic_atom": 210}]}, "structure": {"cell": {"a": 3.817, "c": 10.414}, "sites": [["Tm", "2a", 0, 0, 0], ["Fe", "4d", 0, 0.5, 0.25], ["Si", "4e", 0, 0, 0.3871]], "relaxed_in": "r²SCAN", "starting_structure": "a calculated one from the Materials Project"}, "ground_state": {"method": "r²SCAN", "program": "our DFT code", "energy_above_hull_meV_per_atom": 0}, "notes_on_the_results": {"notes": ["By their coarse meshes of k-points, the list's energies can be several meV off.", "This is the lowest state found from 20 collinear starts. The list's distances and energies, per Fe, are from rougher runs with fewer k-points, on one structure close to the final one. With the two compared states relaxed and with the full k-points, the best other state lies 40 meV per Fe higher. The list leaves out further states, from +272 up."]}}